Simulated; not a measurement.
{"formula": "C22H30MgN4O12", "space_group": "P-1", "property": "Bader charges", "method": {"name": "r²SCAN+rVV10, with Bader's analysis of the density", "program": "our DFT code", "known_error": "In our tests on over 100 crystals, our DFT code's and VASP's mean charges of an element differed by 0.01 e in the median, and by about 0.3 e at most, in perchlorates, where our DFT code's match a calculation with all the electrons."}, "notes": ["Sites are numbered by element in the order of the structure's list, and are given only where an element's atoms differ by 0.05 e or more.", "A Bader charge is not an oxidation state: in a salt it's usually smaller, and in an alloy it also counts how the atoms share the space.", "Our own script averages the atoms' charges, and gives any maximum of the density on a bond between two like atoms of a non-metal or metalloid to those atoms.", "The remaining notes are on the crystal's structure and ground state.", "In a crystal of molecules, the gap in r²SCAN+rVV10 was typically 35 to 45% narrower than by G₀W₀ in our tests."], "structure": {"cell": {"a": 7.414, "b": 8.182, "c": 10.909, "alpha": 73.21, "beta": 76.49, "gamma": 81.15}, "sites": [["N", "2i", 0.3058, 0.5014, 0.4701], ["N", "2i", 0.3212, 0.5433, 0.9516], ["H", "2i", -0.0111, 0.7287, 0.5852], ["H", "2i", 0.0035, 0.1512, 0.7472], ["H", "2i", 0.0649, 0.485, 0.8374], ["H", "2i", 0.1358, 0.3629, 0.1606], ["H", "2i", 0.123, 0.5423, 0.2255], ["H", "2i", 0.1577, 0.876, 0.5146], ["H", "2i", 0.2057, 0.161, 0.7664], ["H", "2i", 0.2077, 0.6839, 0.6337], ["H", "2i", 0.292, 0.1733, 0.5138], ["H", "2i", 0.3255, 0.9197, 0.0827], ["H", "2i", 0.335, 0.1021, 0.9851], ["H", "2i", 0.3215, 0.4431, 0.5645], ["H", "2i", 0.36, 0.4162, 0.9841], ["H", "2i", 0.3864, 0.8749, 0.8584], ["H", "2i", 0.4371, -0.0065, 0.3599], ["Mg", "1a", 0, 0, 0], ["C", "2i", 0.0863, 0.4979, 0.1498], ["C", "2i", 0.1384, 0.7398, 0.5515], ["C", "2i", 0.168, 0.6119, 0.0207], ["C", "2i", 0.2088, 0.6568, 0.4411], ["C", "2i", 0.3713, 0.2296, 0.4174], ["C", "2i", 0.3903, 0.4052, 0.3797], ["C", "2i", 0.4247, 0.6227, 0.8285], ["C", "2i", 0.4524, 0.1298, 0.3319], ["C", "2i", 0.4476, 0.7974, 0.7916], ["C", "2i", 0.4594, 0.3362, 0.7821], ["C", "2i", 0.5046, 0.5194, 0.7429], ["O", "2i", 0.0957, 0.0962, 0.8009], ["O", "2i", 0.099, 0.7592, 0.9796], ["O", "2i", 0.1774, 0.7263, 0.3304], ["O", "2i", 0.2477, 0.0202, 0.0446], ["O", "2i", 0.3903, 0.2878, 0.7054], ["O", "2i", 0.4822, 0.2465, 0.8943]], "relaxed_in": "r²SCAN+rVV10", "starting_structure": "a measured one from the Crystallography Open Database"}, "values": {"mean_charges_e": {"N": -1.35, "H": 0.28, "Mg": 1.79, "C": 0.49, "O": -1.29}, "charges_of_unlike_sites_e": {"H1": 0.06, "H2": 0.64, "H3": 0.04, "H4": 0.05, "H5": 0.1, "H6": 0.05, "H7": 0.64, "H8": 0.05, "H9": 0.07, "H10": 0.63, "H11": 0.64, "H12": 0.51, "H13": 0.49, "H14": 0.11, "H15": 0.08, "C1": -0.06, "C2": -0.04, "C3": 1.52, "C4": 1.51, "C5": -0.03, "C6": 0.39, "C7": 0.37, "C8": -0.02, "C9": 0.01, "C10": 1.76, "C11": -0.02}, "mean_basin_volumes_Å3": {"N": 12.8, "H": 4.7, "Mg": 4.6, "C": 8.8, "O": 17.2}}, "ground_state": {"method": "r²SCAN+rVV10", "program": "our DFT code", "energy_above_hull_meV_per_atom": 122, "magnetic_order": "none"}, "notes_on_the_results": {"notes": ["The basins leave out 3% of the cell, where the density is under 0.001 electrons per bohr³."]}, "run_times": {"this_property": ["Our DFT code, r²SCAN+rVV10 single point with Bader charges (69 atoms, 75 k-points): 58 s on 16 vCPUs (Intel Xeon)."]}}